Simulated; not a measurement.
{"formula": "ZrCrP", "space_group": "Pnma", "property": "magnetic moments under pressure", "method": {"name": "r²SCAN, from cells of slightly less and more volume with the shape and atoms relaxed, at 0 K", "program": "dft", "known_error": "In our tests of r²SCAN on three strongly magnetic metals, the net moment's fall with pressure was within 12% of the measured one in two of them, but three times too small in YFe₂, and in 29 crystals whose d ln m/d ln V was 1 or more, another meta-GGA found no magnetic order in half, and typically differed by a factor of two in the rest."}, "notes": ["r²SCAN can give V, Cr or Mn moments that are too large, or that the real metal lacks, and may then make it far too soft. In one test, on ten metals in which a third or more of the atoms were of those elements and had at least 1 μB, three bulk moduli were 24 to 43% below the measured ones, and the rest within 18%.", "The remaining notes are on the crystal's structure and ground state.", "r²SCAN puts the magnetic metals Cr, Fe and Co too low in energy beside many of their compounds, so one that has been made can seem unstable, most of all where that element is among its competing phases.", "r²SCAN can give a metal moments that are too large, or that the real one lacks, and can choose the wrong order.", "r²SCAN's large moments on Cr made several metals' volumes over 5% too large in our tests."], "values": {"log_moment_slope_with_log_volume": 1.47, "hydrostatic_bulk_modulus_GPa": 147}, "structure": {"cell": {"a": 6.449, "b": 3.738, "c": 7.659}, "sites": [["Zr", "4c", 0.0275, 0.25, 0.1735], ["Cr", "4c", 0.137, 0.25, 0.5571], ["P", "4c", 0.2674, 0.25, 0.8666]], "relaxed_in": "r²SCAN", "starting_structure": "a calculated one from the Materials Project"}, "ground_state": {"method": "r²SCAN", "program": "dft", "energy_above_hull_meV_per_atom": 21, "magnetic_order": "antiferromagnetic"}, "notes_on_the_results": {"notes": ["With 2% less and more volume (steps of 0.02 in ln V), and the shape and atoms relaxed, in the same magnetic order, the pressure changes by +3.07 and −2.80 GPa, which is a bulk modulus of 147 GPa. Each 1% of volume changes a by 0.32%, b by 0.29% and c by 0.39%.", "The integral of the spin density's size, which is 1.11 μB per atom, changes by −3.00% when squeezed and by +2.86% when stretched, so d ln m/d ln V is 1.47."]}, "run_times": {"this_property": ["r²SCAN relaxation in a fixed cell, 6 runs (12 atoms, 480 k-points, spin-polarised): from 30 s (1 step) to 65 s (4 steps) on 16 vCPUs (AMD EPYC), summing to 4.8 min."]}}